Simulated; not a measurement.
{"formula": "BaCu4P10", "space_group": "R3m", "property": "electric field gradients and quadrupole couplings", "method": {"name": "r²SCAN", "program": "dft", "known_error": "In our tests on 74 crystals, 83 quadrupole couplings of various elements lay typically 10% from the measured ones, and within 25% four times in five, though small ones can be far off."}, "notes": ["The gradients are for atoms at rest. Vzz is the tensor's principal value of largest size. A coupling is the size of eQVzz/h, for the isotope's tabulated quadrupole moment Q (Stone, IAEA, INDC(NDS)-0833, 2021). A site's number counts its element's sites in the structure's order."], "caution": "The crystal's structure or ground state is in some doubt; see the notes after the results.", "structure": {"cell": {"a": 7.417, "c": 17.989}, "sites": [["Ba", "3a", 0, 0, 0], ["Cu", "3a", 0, 0, 0.4749], ["Cu", "9b", 0.21, 0.79, 0.9207], ["P", "3a", 0, 0, 0.6017], ["P", "9b", 0.166, 0.834, 0.8022], ["P", "9b", 0.1709, 0.8291, 0.435], ["P", "9b", 0.1727, 0.8273, 0.312]], "relaxed_in": "r²SCAN", "starting_structure": "a guess, made by putting other elements into another crystal's structure, and relaxing or resizing it with learned potentials"}, "values": {"sites": {"Ba": {"Vzz_1e21_V_per_m2": -1.99, "asymmetry": 0.0, "isotope": "137Ba", "quadrupole_coupling_size_MHz": 11.3, "highest_NQR_line_MHz": 5.67}, "Cu1": {"Vzz_1e21_V_per_m2": 0.2, "asymmetry": 0.0, "Vzz_axis": "along c (towards a neighbouring P)", "isotope": "63Cu", "quadrupole_coupling_size_MHz": 1.06, "highest_NQR_line_MHz": 0.531}, "Cu2": {"Vzz_1e21_V_per_m2": 10.7, "asymmetry": 0.21, "Vzz_axis": "at 86° to its shortest bond (to P)", "isotope": "63Cu", "quadrupole_coupling_size_MHz": 56.8, "highest_NQR_line_MHz": 28.6}, "P1": {"Vzz_1e21_V_per_m2": -8.19, "asymmetry": 0.0}, "P2": {"Vzz_1e21_V_per_m2": -10.9, "asymmetry": 0.56}, "P3": {"Vzz_1e21_V_per_m2": -7.64, "asymmetry": 0.22}, "P4": {"Vzz_1e21_V_per_m2": -9.63, "asymmetry": 0.72}}}, "ground_state": {"method": "r²SCAN", "program": "dft", "energy_above_hull_meV_per_atom": 15, "magnetic_order": "none"}, "notes_on_the_results": {"notes": ["By Löwdin's projections, Cu1's d orbitals hold 9.73 electrons, and dxy + dx²−y² − (dxz + dyz)/2 − dz² is 0.00, with z along the axis of Vzz; Cu2's d orbitals hold 9.74 electrons, and dxy + dx²−y² − (dxz + dyz)/2 − dz² is −0.06, with z along the axis of Vzz. These counts move charge from anions to cations, so they compare only between sites with like neighbours, and to about 0.03 electron. A positive imbalance makes Vzz more positive, but uneven p orbitals, which aren't counted, often outweigh it.", "The remaining notes are on the crystal's structure and ground state.", "In r²SCAN, a gap as narrow as this crystal's is often half the real one, or less."]}, "run_times": {"this_property": ["r²SCAN single point with electric field gradients (15 atoms, 5×5×5 k-mesh): 19 s on 4 vCPUs (AMD EPYC).", "r²SCAN single point (15 atoms, 5×5×5 k-mesh): 26 s on 4 vCPUs (AMD EPYC).", "Together these used 3.0 vCPU-minutes."]}}